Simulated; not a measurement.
{"formula": "SrNb2O6", "space_group": "P6_3/mcm", "property": "electric field gradients and quadrupole couplings", "method": {"name": "r²SCAN", "program": "dft", "known_error": "In our tests on 74 crystals, 83 quadrupole couplings of various elements lay typically 10% from the measured ones, and within 25% four times in five, though small ones can be far off."}, "notes": ["The gradients are for atoms at rest. Vzz is the tensor's principal value of largest size. A coupling is the size of eQVzz/h, for the isotope's tabulated quadrupole moment Q (Stone, IAEA, INDC(NDS)-0833, 2021).", "The remaining notes are on the crystal's structure and ground state.", "In a wide-gap oxide of Ti, V, Nb, Ta, Mo or W, the gap in r²SCAN is typically 0 to 15% below the measured edge of absorption, by our tests."], "values": {"sites": {"Sr": {"Vzz_1e21_V_per_m2": -3.09, "asymmetry": 0.0, "isotope": "87Sr", "quadrupole_coupling_size_MHz": 22.8, "highest_NQR_line_MHz": 3.8}, "Nb": {"Vzz_1e21_V_per_m2": 0.37, "asymmetry": 0.0, "Vzz_axis": "along c", "isotope": "93Nb", "quadrupole_coupling_size_MHz": 2.83, "highest_NQR_line_MHz": 0.471}, "O": {"Vzz_1e21_V_per_m2": 1.01, "asymmetry": 0.75, "isotope": "17O", "quadrupole_coupling_size_MHz": 0.628, "highest_NQR_line_MHz": 0.173}}}, "structure": {"cell": {"a": 5.301, "c": 10.715}, "sites": [["Sr", "2a", 0, 0, 0.25], ["Nb", "4d", "1/3", "2/3", 0], ["O", "12k", 0.3802, 0, 0.1023]], "relaxed_in": "r²SCAN", "starting_structure": "a calculated one from the Open Quantum Materials Database"}, "ground_state": {"method": "r²SCAN", "program": "dft", "energy_above_hull_meV_per_atom": 39, "magnetic_order": "none"}, "notes_on_the_results": {"notes": ["By Löwdin's projections, Nb's d orbitals hold 3.02 electrons, and dxy + dx²−y² − (dxz + dyz)/2 − dz² is +0.04, with z along the axis of Vzz. These counts move charge from anions to cations, so they compare only between sites with like neighbours, and to about 0.03 electron. A positive imbalance makes Vzz more positive, but uneven p orbitals, which aren't counted, often outweigh it.", "The remaining notes are on the crystal's structure and ground state.", "The crystal lies 39 meV per atom above another structure of this formula, a measured one (COD 1530911) in space group P2_1/c."]}, "run_times": {"this_property": ["r²SCAN single point with electric field gradients (18 atoms, 196 k-points): 11 s on 4 vCPUs (AMD EPYC).", "r²SCAN single point (18 atoms, 196 k-points): 14 s on 4 vCPUs (AMD EPYC).", "Together these used 1.7 vCPU-minutes."]}}